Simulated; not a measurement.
{"formula": "AgIr2O6", "space_group": "P-31m", "property": "relaxed structure and formation energy", "method": {"name": "r²SCAN", "program": "Our DFT code, and our DFT code for spin–orbit coupling, in r²SCAN's locally collinear form", "known_error": "On oxides and halides in our tests, it missed measured formation enthalpies by 0.07 eV per atom and volumes by 1% on average. Its competing phases and elements may have used any of our builds. Put on one zero, their energies agreed within 0.13 meV per atom in nine of ten, but about one magnetic run in fifty ended in another state."}, "notes": ["A learned potential took the relaxation's first steps, and DFT finished it. No distortion of lower symmetry was looked for, except any that an order of spins or orbitals brings, so the crystal may be unstable against one.", "The values with spin–orbit coupling rest on a further run, with no atom moved and the spins started along c. All the others leave it out. In our tests on six compounds, our DFT code and VASP differed by 0.01 eV per atom on average in the coupling's effect on the formation energy.", "The hull is built from a list of measured and predicted phases of these elements, in the same method. Most of those were relaxed by a learned potential and then loosely by DFT, which in a few left the potential's cell as it was.", "In our tests the cohesive energies of 22 transition metals missed by 0.4 eV per atom on average, and a compound carries its elements' errors in proportion.", "The states at the Fermi level are averaged over about 0.1 eV.", "The formation energy is relative to fcc Ag, fcc Ir and O₂ molecules.", "Our list of phases has no other structure of this formula, so none was compared.", "Without a U, r²SCAN can turn an insulating oxide or halide with moments into a metal.", "The magnetic orders were compared without spin–orbit coupling, which is strong on Ir, and can change which is lowest.", "r²SCAN can give a metal moments that are too large, or that the real one lacks, and can choose the wrong order."], "caution": "Some of these results are doubtful; see the notes after them.", "structure": {"cell": {"a": 5.226, "c": 4.605}, "sites": [["Ag", "1a", 0, 0, 0], ["Ir", "2d", "1/3", "2/3", 0.5], ["O", "6k", 0.3734, 0, 0.2745]], "relaxed_in": "r²SCAN", "before_relaxation": {"source": "a calculated one from the Alexandria database", "space_group": "P-31m", "cell": {"a": 5.304, "c": 4.747}, "sites": [["Ag", "1a", 0, 0, 0], ["Ir", "2d", "1/3", "2/3", 0.5], ["O", "6k", 0.3784, 0, 0.2787]]}}, "values": {"formation_energy_eV_per_atom": -0.63, "energy_above_hull_meV_per_atom": 54, "cohesive_energy_eV_per_atom": 4.43, "band_gap_eV": 0.0, "states_at_fermi_level_per_eV_per_atom": 0.45, "unenhanced_sommerfeld_coefficient_mJ_per_K2_per_mol_of_atoms": 1.07, "density_g_per_cm3": 8.97, "volume_Å3_per_atom": 12.1, "magnetic_order": "antiferromagnetic", "kind_of_order_is_decided_in_this_method": true, "net_moment_μB_per_formula_unit": 0.0, "formation_energy_with_spin_orbit_eV_per_atom": -0.658, "band_gap_with_spin_orbit_eV": 0.0, "states_at_fermi_level_with_spin_orbit_per_eV_per_atom": 0.52, "dimensions_of_bonding": 3, "is_polar": false, "nearest_neighbours_Å": {"Ir–O": 1.95, "Ag–O": 2.33}, "neighbours": {"Ag": "6 O at 2.33 Å [AgO₆ octahedron, angles 87 to 93°]", "Ir": "6 O at 1.95 Å [IrO₆ octahedron, angles 78 to 94°]", "O": "2 Ir at 1.95 Å (102° apart) and 1 Ag at 2.33 Å"}, "shortest_distances_of_other_pairs_Å": {"Ir–Ir": 3.02, "Ag–Ir": 3.8}, "lowest_mixture_of_other_formulas": [{"formula": "Ag2Ir2O7", "space_group": "Fd-3m", "share_of_atoms": 0.611, "formation_energy_eV_per_atom": -0.6, "structure_is_from": "Alexandria"}, {"formula": "IrO2", "space_group": "P4_2/mnm", "share_of_atoms": 0.333, "formation_energy_eV_per_atom": -0.949, "structure_is_from": "the Materials Project"}, {"formula": "O2", "space_group": "C2/m", "share_of_atoms": 0.056, "formation_energy_eV_per_atom": -0.028, "structure_is_from": "the Materials Project"}], "energy_above_that_mixture_meV_per_atom": 54}, "notes_on_the_results": {"notes": ["Through its 6 O, Ag shares corners with 12 Ir. Through its 6 O, Ir shares edges with 3 Ir, and corners with 6 Ag.", "The relaxed crystal is itself among the listed phases, one from Alexandria.", "In its magnetic order, a distortion strains the crystal by up to 1.2% and shifts atoms by up to 0.01 Å, which is averaged out in the structure that is given.", "The run with the coupling was started afresh, and also from larger moments. The starts ended within 0.1 meV per atom of each other, and the first is given. The spins' common axis was held where it started, and another may be lower in energy.", "With spin–orbit coupling, Ir's spin density can point many ways within each atom, and r²SCAN has no unique form for that. The run with it takes the locally collinear form, which follows the spin's direction at each point. The gap and Ir's spin can depend strongly on that choice, and on the code. The projected form, which is our DFT code's default and takes only the spin along one axis, tends to give narrower gaps, and the multicollinear form wider ones. None is known to be the most accurate. We haven't tested this form's energies or densities of states against another code."]}, "run_times": {"relaxation_and_ground_state": ["The learned potential PET-MAD, first guess at the structure, which DFT may not use (9 atoms): 9 s on 4 vCPUs (Intel Xeon).", "Our DFT code, r²SCAN single point, 18 runs: from 5 s (9 atoms, 96 k-points, spin-polarised) to 69 s (18 atoms, 162 k-points, spin-polarised, light settings) on 4 vCPUs, summing to 6.8 min.", "Our DFT code, r²SCAN single point, 2 runs (18 atoms, spin-polarised, light settings): 8 s (162 k-points) and 9 s (196 k-points) on 16 vCPUs.", "Our DFT code, r²SCAN single point, 2 runs (18 atoms, spin-polarised): 3 s (192 k-points, light settings) and 4 s (550 k-points) on one H100 GPU.", "Our DFT code, r²SCAN relaxation, 4 runs (spin-polarised): from 10 s (9 atoms, 441 k-points, 8 steps) to 40 s (18 atoms, 168 k-points, 8 steps) on 16 vCPUs (AMD EPYC), summing to 87 s.", "Our DFT code, r²SCAN single point (9 atoms, 7×7×7 k-mesh, spin-polarised, light settings): 2.7 min on 4 vCPUs (Intel Xeon Platinum 8375C).", "Our DFT code, r²SCAN single point (36 atoms, 96 k-points, spin-polarised, light settings): 39 s on 16 vCPUs (AMD EPYC).", "Our DFT code, r²SCAN single point with band energies (18 atoms, 550 k-points, bands at 309 k-points, spin-polarised): 49 s on 16 vCPUs (AMD EPYC).", "Our DFT code, r²SCAN single point (18 atoms, 108 k-points, with the density of states on a finer mesh, spin-polarised): 5.0 min on 4 vCPUs (Intel Xeon).", "Our DFT code, r²SCAN+SOC single point, 2 runs (18 atoms, 108 k-points, with the density of states on a finer mesh): 53 min to 2.1 h each on 4 vCPUs (Intel Xeon).", "Together these used 14 vCPU-hours and 8 s of an H100."]}}